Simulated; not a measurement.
{"formula": "LaCu7O12", "space_group": "Im-3", "property": "surface energy and band edges", "of": {"face": "(1 0 0)", "terminations": ["LaCu3O4, with 2 O at 1.26 Å beneath it as cut", "2 O, with 2 O at 0.11 Å and 4 Cu at 0.57 Å beneath it as cut"]}, "method": {"name": "r²SCAN on a slab, with HSE06 for the band edges that are marked so", "program": "dft", "known_error": "Magnets with a gap are untested, and on ten faces of other crystals ionisation energies were on average 0.8 eV too low in r²SCAN and 0.4 eV off in HSE06, and up to 1.7 and 1.1 too low."}, "notes": ["The slab was started in the crystal's magnetic order, and no other was tried at the face.", "The band edges given are the crystal's own.", "The surface stress is rough: in our test on one face of a metal, it went from 0.8 to 1.9 N/m with the mesh and the thickness.", "The moments are sizes, for each element's outermost atoms, however deep those lie. Each is within a sphere whose radius is about 0.4 of its atom's shortest bond, so a change in that bond at the face changes the value by that alone.", "The cut breaks 15.0 Cu–O (1.85 to 1.96 Å) and 7.5 La–O (2.61 Å) bonds per nm², for the two new faces together.", "The slab's two sides differ, so its energy and stress are their means, and any pair of numbers is in the order of the terminations.", "The slab's atoms weren't shaken in DFT, so any distortion that orders the orbitals at the face may have been missed. In our tests with a U on six faces whose ions have a choice of orbitals, shaking lowered two surface energies, by 12 and 23%.", "The slab is bare and stoichiometric. A learned potential (PET-OMat) chose its cut and starting positions, from which r²SCAN relaxed it, with its middle held. A reconstruction may have been missed.", "The remaining notes are on the crystal's structure and ground state.", "r²SCAN can choose the wrong magnetic order, or give one to a crystal that really has none."], "caution": "Some of these results are doubtful; see the notes after them.", "values": {"mean_surface_energy_J_per_m2": 1.44, "ionisation_energy_eV": [4.7, 6.83], "electron_affinity_eV": [4.32, 6.45], "ionisation_energy_hse06_eV": [5.86, 7.31], "electron_affinity_hse06_eV": [4.08, 5.53], "work_function_eV": [4.49, 6.63], "mean_tensile_surface_stress_averaged_over_directions_N_per_m": 1.3, "outer_atoms_move_out_from_slab_middle_A": [{"La": 0.11, "Cu": {"least": -0.85, "greatest": 0.03}, "O": 0.05}, {"O": 0.14}], "moment_within_spheres_of_topmost_atoms_μB": [{"Cu": {"least": 0.02, "greatest": 0.52}}, {"Cu": {"least": 0.08, "greatest": 0.7}}], "their_moment_within_spheres_in_the_crystal_μB": [{"Cu": 0.0}, {"Cu": 0.75}]}, "structure": {"cell": {"a": 7.291}, "sites": [["La", "2a", 0, 0, 0], ["Cu", "6b", 0, 0.5, 0.5], ["Cu", "8c", 0.25, 0.25, 0.25], ["O", "24g", 0, 0.1723, 0.3132]], "relaxed_in": "r²SCAN", "starting_structure": "a calculated one from the Alexandria database", "slab": {"atoms": 120, "thickness_A": 21.9, "surface_cell": {"a": 7.29, "b": 7.29, "gamma": 90.0}}}, "ground_state": {"method": "r²SCAN", "program": "dft", "energy_above_hull_meV_per_atom": 4, "magnetic_order": "antiferromagnetic"}, "notes_on_the_results": {"notes": ["Those differ slightly, which adds to the error of any difference between the runs, and can by itself fail a check.", "Relaxing forms new Cu–O bonds of 1.93 Å in place of severed ones.", "The slab has no gap. That may be because its faces have states of their own or charge passes between them, but also because its d or f electrons have filled other orbitals than in the crystal, so all its values are doubtful.", "HSE06 was run on a mesh that is coarse for a slab with no gap, so its band edges are less sure.", "HSE06 changes the step in potential across the face by 0.5 eV, far more than usual, so its band edges are less sure.", "Another cut of this face gives 1.44 J/m², as the mean of its two sides.", "The remaining notes are on the crystal's structure and ground state.", "Without a U, the gap in r²SCAN of a compound with moments on an open d shell can be several times too narrow."]}, "run_times": {"this_property": ["The learned potential PET-OMat, first guess at the structure, which DFT may not use (40 atoms): 13 s on 4 vCPUs (AMD EPYC).", "The learned potential PET-OMat, screening and relaxations of candidate slabs, 5 runs: from 11 s (at most 96 atoms) to 3.3 min (at most 96 atoms, 2 faces) on 16 vCPUs, summing to 11 min.", "r²SCAN single point, 18 runs (spin-polarised): from 36 s (40 atoms, 80 k-points) to 31 min (240 atoms, 9 k-points, cell with vacuum) on 16 vCPUs (AMD EPYC), summing to 2.6 h.", "r²SCAN single point, 8 runs (spin-polarised, cell with vacuum): from 7.1 min (120 atoms, 64 k-points) to 58 min (240 atoms, 30 k-points) on 32 vCPUs, summing to 3.8 h.", "r²SCAN relaxation in a fixed cell, 11 runs (spin-polarised, cell with vacuum): from 3.7 min (80 atoms, 12 k-points, 5 steps) to 19 min (80 atoms, 25 k-points, 9 steps) on 16 vCPUs (AMD EPYC), summing to 2.1 h.", "r²SCAN relaxation in a fixed cell, 4 runs (12 k-points, spin-polarised, cell with vacuum): from 12 min (160 atoms, 5 steps) to 35 min (240 atoms, 8 steps) on 32 vCPUs, summing to 75 min.", "r²SCAN single point with band energies, 2 runs (spin-polarised): 18 s (40 atoms, 54 k-points, bands at 1 k-point) and 17 min (120 atoms, 48 k-points, bands at 14 k-points, cell with vacuum) on 16 vCPUs (AMD EPYC).", "r²SCAN single point with band energies (40 atoms, 3×3×3 k-mesh, bands at 1 k-point, spin-polarised): 22 s on 4 vCPUs (AMD EPYC).", "r²SCAN single point with band energies (120 atoms, 64 k-points, bands at 20 k-points, spin-polarised, cell with vacuum): 23 min on 32 vCPUs (Intel Xeon).", "HSE06 single point with band energies (40 atoms, 3×3×3 k-mesh, bands at 3 k-points, spin-polarised): 80 s on 32 vCPUs (AMD EPYC).", "HSE06 single point (80 atoms, 6 k-points, spin-polarised, cell with vacuum): 46 min on 16 vCPUs (AMD EPYC).", "HSE06 single point, 2 runs (80 atoms, 9 k-points, spin-polarised, cell with vacuum): 11 to 14 min each on 32 vCPUs (AMD EPYC).", "r²SCAN single point, with its SCF unconverged (120 atoms, 16 k-points, spin-polarised, cell with vacuum): 2.1 h on 16 vCPUs (AMD EPYC).", "r²SCAN single point (120 atoms, 16 k-points, spin-polarised, cell with vacuum): 13 h on 32 vCPUs (Intel Xeon).", "r²SCAN single point, out of memory (240 atoms, 30 k-points, spin-polarised, cell with vacuum): 39 s on 16 vCPUs (AMD EPYC).", "Together these used 740 vCPU-hours.", "These runs were for 5 cuts of its faces together."]}}